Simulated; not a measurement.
{"series": "the passivants of one S vacancy (at S24, a vacancy of S) in a stack of amorphous Al₂O₃ on monolayer MoS₂, by the passivant", "what_changes": "the passivant", "about": "These values are gathered from the members' own records, and the series may have further members that aren't given here. A pair of members is compared in the methods that have both. The methods disagree on it if two put it in opposite orders, each by more than any stated margin, and it's otherwise too close to tell if one is within that margin. Signs are counted likewise. A percentage is null where the mean size is within the margin. Agreement between methods doesn't show that they're right.", "quantities": [{"quantity": "the binding energy against the free atoms or radicals, in eV, with the Fermi level at mid-gap in monolayer MoS₂", "methods_and_checks": ["Plane-wave PAW DFT, with waves that fade out about a cutoff of 510 eV and end at 561, the one k-point (¼, ¼, ¼) and 0.01 eV of Gaussian smearing. The meta-GGA r²SCAN and the screened hybrid HSE06 each relaxed all the atoms, at a fixed lattice. In this stack r²SCAN has rVV10 and HSE06 has D3(BJ), and the others have no dispersion. In the model that corrects for periodic images, the sheet has its bulk crystal's permittivities over one layer's spacing, and a further 0.6 Å of vacuum, with smoothed edges, parts it from the insulator on each side. That width was fitted to the far atoms' potentials in 58 charged states of such stacks with glasses, and in five with h-BN. The learned potential PET-MAD proposed the forms. Each defect is in its lowest held charge, and a group such as OH is whole unless a note says otherwise. A layer's band edges are calculated apart, in the same functional on a k-mesh, and lined up by the potential at its inner atoms. They are the bulk material's, and lack a thin layer's confinement, though a monolayer's are those of the lone sheet. A crystal's have r²SCAN's shift from spin–orbit coupling, which nothing else has, and a glass's lie in the tails of its bands. Against 10 measured activation energies of H₂'s reaction with dangling bonds and of the H's loss, with zero-point terms, HSE06 was 0.35 eV off on average (16% of their size). That missed our marks, but beat predicting no change between like cases. The others' mean misses were: HISS 0.36 eV (17%), r²SCAN 0.39 eV (18%). At the Si and Ge of a channel, its barriers counted from H₂ in the gas were on average 0.33 eV too low (21%), and its energies to free an H atom 0.48 eV too high (18%). Some of the measured barriers count from H₂ dissolved in the oxide, which could move that first error by 0.1 eV (6%) either way. Those are all in Si, SiGe, SiC or SiO₂, and no other material's, passivant's or step's energy was checked. r²SCAN's anharmonic X–H stretches were on average 2.6% from 12 measured ones, some of them on free surfaces. That failed our check, as it did no better between like cases than predicting no change. Against 10 measured levels of dangling bonds at Si and SiC under SiO₂, HSE06 was 0.58 eV off on average (28% of the gap). That failed our check, as it did no better between like cases than predicting no change. On Si its +1/0 levels were on average 0.31 eV too low (28%), and its 0/−1 levels 0.13 eV too high (12%). On SiC those of a C adatom over a second-layer C, which may not be the measured centre, were 2.01 eV too high (62%). Against 46 measured levels of main-group defects in bulk crystals, placed in the middle of such stacks' channels, HSE06 gave a value for 43, and was 0.13 eV off on average (7% of the gap). That missed our marks, but beat predicting no change between like cases. Against 24 measured levels of transition metals placed likewise, HSE06 was 0.18 eV off on average (13% of the gap). That passed our check. Against 9 measured levels in insulators, which are less surely assigned, HSE06 gave a value for 7, and was 0.54 eV off on average (8% of the insulator's calculated gap), mostly too low. That missed our marks, but beat predicting no change between like cases. Against 36 measured valence offsets at insulators, HSE06 was 0.73 eV off on average (36% of their size), mostly too low. That missed our marks, but beat predicting no change between like cases. HSE06's isotropic hyperfine couplings were a median of 22% from 9 measured ones. That missed our marks, but beat predicting no change between like cases. For amorphous Al₂O₃ on monolayer MoS₂, the HSE06 barrier for holes from MoS₂ into amorphous Al₂O₃, as a mean over its interfaces, is 2.48 eV (75%) under one laboratory's measurement, which was probably on sapphire. On amorphous Al₂O₃ on monolayer MoS₂: The disorder of so small a cell leaves a built-in field of about 0.4 V/nm in the film, in HSE06, which shifts its levels with depth."], "members": [{"member": "2 F", "note": "With the passivant: In HSE06's charge 0, −1 and −2 the stack has rebonded well beyond the defect, and an atom over 5 Å away has moved by over 1 Å. Its energy and levels include that rearrangement. With the passivant: In HSE06 the far atoms' potential fits the model of charge −2 poorly, so its correction is less sure.", "HSE06": 7.86, "HISS": 7.71, "r²SCAN": 8.39}, {"member": "2 H", "note": "At mid-gap HSE06 has the charge 0 when bare, and +1 with the passivant.", "HSE06": 6.39, "HISS": 6.63, "r²SCAN": 6.08}, {"member": "Cl", "note": "At mid-gap HSE06 has the charge 0 when bare, and +1 with the passivant.", "HSE06": 4.16, "HISS": 3.6, "r²SCAN": 3.83}, {"member": "F", "note": "At mid-gap HSE06 has the charge 0 when bare, and +1 with the passivant.", "HSE06": 4.47, "HISS": 4.47, "r²SCAN": 4.74}, {"member": "H", "note": "At mid-gap HSE06 has the charge 0 when bare, and +1 with the passivant. In HSE06's charge +1 the passivant has left the vacancy's neighbours, and bonds only to O127. That charge's energies and levels are those of the open vacancy with the passivant beside it. In HSE06's charge 0 the passivant has left the vacancy's neighbours, and bonds only to O127. That charge's energies and levels are those of the open vacancy with the passivant beside it. With the passivant: In charge +1 the atoms ended in different forms in HSE06 and r²SCAN, so part of their difference is one of structure.", "HSE06": 3.26, "HISS": 3.4, "r²SCAN": 3.05}, {"member": "N", "note": "At mid-gap HSE06 has the charge 0 when bare, and −1 with the passivant.", "HSE06": 6.11, "HISS": 5.66, "r²SCAN": 6.13}, {"member": "NH", "note": "In HSE06's charge +2 the group has come apart, as H212 has left it. In HSE06's charge +1 the group has come apart, as H212 has left it.", "HSE06": 6.56, "HISS": 6.2, "r²SCAN": 6.41}, {"member": "O", "HSE06": 6.88, "HISS": 6.67, "r²SCAN": 7.16}], "agreement": {"margin": 0.05, "all methods": {"on_each_member's_sign": {"agree": 8, "disagree": 0}, "on_each_pair's_order": {"agree": 25, "disagree": 1, "too_close_to_tell": 2}}, "HISS against HSE06": {"on_each_member's_sign": {"agree": 8, "disagree": 0}, "on_each_pair's_order": {"agree": 26, "disagree": 1, "too_close_to_tell": 1}, "mean_difference": -0.169, "mean_absolute_difference_as_percent_of_the_mean_size": 4.6, "mean_absolute_difference_in_changes_between_members_as_percent_of_their_mean_size": 18.5}, "r²SCAN against HSE06": {"on_each_member's_sign": {"agree": 8, "disagree": 0}, "on_each_pair's_order": {"agree": 27, "disagree": 0, "too_close_to_tell": 1}, "mean_difference": 0.0125, "mean_absolute_difference_as_percent_of_the_mean_size": 4.6, "mean_absolute_difference_in_changes_between_members_as_percent_of_their_mean_size": 20.2}}}, {"quantity": "the energy that passivation takes up, in eV, with atoms exchanged with their elements and the Fermi level at mid-gap in monolayer MoS₂", "methods_and_checks": ["Plane-wave PAW DFT, with waves that fade out about a cutoff of 510 eV and end at 561, the one k-point (¼, ¼, ¼) and 0.01 eV of Gaussian smearing. The meta-GGA r²SCAN and the screened hybrid HSE06 each relaxed all the atoms, at a fixed lattice. In this stack r²SCAN has rVV10 and HSE06 has D3(BJ), and the others have no dispersion. In the model that corrects for periodic images, the sheet has its bulk crystal's permittivities over one layer's spacing, and a further 0.6 Å of vacuum, with smoothed edges, parts it from the insulator on each side. That width was fitted to the far atoms' potentials in 58 charged states of such stacks with glasses, and in five with h-BN. The learned potential PET-MAD proposed the forms. Each defect is in its lowest held charge, and a group such as OH is whole unless a note says otherwise. A layer's band edges are calculated apart, in the same functional on a k-mesh, and lined up by the potential at its inner atoms. They are the bulk material's, and lack a thin layer's confinement, though a monolayer's are those of the lone sheet. A crystal's have r²SCAN's shift from spin–orbit coupling, which nothing else has, and a glass's lie in the tails of its bands. Against 10 measured activation energies of H₂'s reaction with dangling bonds and of the H's loss, with zero-point terms, HSE06 was 0.35 eV off on average (16% of their size). That missed our marks, but beat predicting no change between like cases. The others' mean misses were: HISS 0.36 eV (17%), r²SCAN 0.39 eV (18%). At the Si and Ge of a channel, its barriers counted from H₂ in the gas were on average 0.33 eV too low (21%), and its energies to free an H atom 0.48 eV too high (18%). Some of the measured barriers count from H₂ dissolved in the oxide, which could move that first error by 0.1 eV (6%) either way. Those are all in Si, SiGe, SiC or SiO₂, and no other material's, passivant's or step's energy was checked. r²SCAN's anharmonic X–H stretches were on average 2.6% from 12 measured ones, some of them on free surfaces. That failed our check, as it did no better between like cases than predicting no change. Against 10 measured levels of dangling bonds at Si and SiC under SiO₂, HSE06 was 0.58 eV off on average (28% of the gap). That failed our check, as it did no better between like cases than predicting no change. On Si its +1/0 levels were on average 0.31 eV too low (28%), and its 0/−1 levels 0.13 eV too high (12%). On SiC those of a C adatom over a second-layer C, which may not be the measured centre, were 2.01 eV too high (62%). Against 46 measured levels of main-group defects in bulk crystals, placed in the middle of such stacks' channels, HSE06 gave a value for 43, and was 0.13 eV off on average (7% of the gap). That missed our marks, but beat predicting no change between like cases. Against 24 measured levels of transition metals placed likewise, HSE06 was 0.18 eV off on average (13% of the gap). That passed our check. Against 9 measured levels in insulators, which are less surely assigned, HSE06 gave a value for 7, and was 0.54 eV off on average (8% of the insulator's calculated gap), mostly too low. That missed our marks, but beat predicting no change between like cases. Against 36 measured valence offsets at insulators, HSE06 was 0.73 eV off on average (36% of their size), mostly too low. That missed our marks, but beat predicting no change between like cases. HSE06's isotropic hyperfine couplings were a median of 22% from 9 measured ones. That missed our marks, but beat predicting no change between like cases. For amorphous Al₂O₃ on monolayer MoS₂, the HSE06 barrier for holes from MoS₂ into amorphous Al₂O₃, as a mean over its interfaces, is 2.48 eV (75%) under one laboratory's measurement, which was probably on sapphire. On amorphous Al₂O₃ on monolayer MoS₂: The disorder of so small a cell leaves a built-in field of about 0.4 V/nm in the film, in HSE06, which shifts its levels with depth."], "members": [{"member": "2 F", "note": "With the passivant: In HSE06's charge 0, −1 and −2 the stack has rebonded well beyond the defect, and an atom over 5 Å away has moved by over 1 Å. Its energy and levels include that rearrangement. With the passivant: In HSE06 the far atoms' potential fits the model of charge −2 poorly, so its correction is less sure.", "HSE06": -6.31, "HISS": -6.42, "r²SCAN": -6.66}, {"member": "2 H", "note": "At mid-gap HSE06 has the charge 0 when bare, and +1 with the passivant.", "HSE06": -1.85, "HISS": -2.1}, {"member": "Cl", "note": "At mid-gap HSE06 has the charge 0 when bare, and +1 with the passivant.", "HSE06": -2.85, "HISS": -2.39, "r²SCAN": -2.52}, {"member": "F", "note": "At mid-gap HSE06 has the charge 0 when bare, and +1 with the passivant.", "HSE06": -3.7, "HISS": -3.82, "r²SCAN": -3.88}, {"member": "H", "note": "At mid-gap HSE06 has the charge 0 when bare, and +1 with the passivant. In HSE06's charge +1 the passivant has left the vacancy's neighbours, and bonds only to O127. That charge's energies and levels are those of the open vacancy with the passivant beside it. In HSE06's charge 0 the passivant has left the vacancy's neighbours, and bonds only to O127. That charge's energies and levels are those of the open vacancy with the passivant beside it. With the passivant: In charge +1 the atoms ended in different forms in HSE06 and r²SCAN, so part of their difference is one of structure.", "HSE06": -0.99, "HISS": -1.14, "r²SCAN": -0.72}, {"member": "N", "note": "At mid-gap HSE06 has the charge 0 when bare, and −1 with the passivant.", "HISS": -0.97, "r²SCAN": -1.34}, {"member": "NH", "note": "In HSE06's charge +2 the group has come apart, as H212 has left it. In HSE06's charge +1 the group has come apart, as H212 has left it.", "HSE06": -3.09, "HISS": -2.9, "r²SCAN": -2.94}, {"member": "O", "HSE06": -4.16, "HISS": -4.14, "r²SCAN": -4.33}]}, {"quantity": "the level 0/−1 with the passivant, in eV over the valence edge of monolayer MoS₂", "methods_and_checks": ["Plane-wave PAW DFT, with waves that fade out about a cutoff of 510 eV and end at 561, the one k-point (¼, ¼, ¼) and 0.01 eV of Gaussian smearing. The meta-GGA r²SCAN and the screened hybrid HSE06 each relaxed all the atoms, at a fixed lattice. In this stack r²SCAN has rVV10 and HSE06 has D3(BJ), and the others have no dispersion. In the model that corrects for periodic images, the sheet has its bulk crystal's permittivities over one layer's spacing, and a further 0.6 Å of vacuum, with smoothed edges, parts it from the insulator on each side. That width was fitted to the far atoms' potentials in 58 charged states of such stacks with glasses, and in five with h-BN. The learned potential PET-MAD proposed the forms. Each defect is in its lowest held charge, and a group such as OH is whole unless a note says otherwise. A layer's band edges are calculated apart, in the same functional on a k-mesh, and lined up by the potential at its inner atoms. They are the bulk material's, and lack a thin layer's confinement, though a monolayer's are those of the lone sheet. A crystal's have r²SCAN's shift from spin–orbit coupling, which nothing else has, and a glass's lie in the tails of its bands. Against 10 measured activation energies of H₂'s reaction with dangling bonds and of the H's loss, with zero-point terms, HSE06 was 0.35 eV off on average (16% of their size). That missed our marks, but beat predicting no change between like cases. The others' mean misses were: HISS 0.36 eV (17%), r²SCAN 0.39 eV (18%). At the Si and Ge of a channel, its barriers counted from H₂ in the gas were on average 0.33 eV too low (21%), and its energies to free an H atom 0.48 eV too high (18%). Some of the measured barriers count from H₂ dissolved in the oxide, which could move that first error by 0.1 eV (6%) either way. Those are all in Si, SiGe, SiC or SiO₂, and no other material's, passivant's or step's energy was checked. r²SCAN's anharmonic X–H stretches were on average 2.6% from 12 measured ones, some of them on free surfaces. That failed our check, as it did no better between like cases than predicting no change. Against 10 measured levels of dangling bonds at Si and SiC under SiO₂, HSE06 was 0.58 eV off on average (28% of the gap). That failed our check, as it did no better between like cases than predicting no change. On Si its +1/0 levels were on average 0.31 eV too low (28%), and its 0/−1 levels 0.13 eV too high (12%). On SiC those of a C adatom over a second-layer C, which may not be the measured centre, were 2.01 eV too high (62%). Against 46 measured levels of main-group defects in bulk crystals, placed in the middle of such stacks' channels, HSE06 gave a value for 43, and was 0.13 eV off on average (7% of the gap). That missed our marks, but beat predicting no change between like cases. Against 24 measured levels of transition metals placed likewise, HSE06 was 0.18 eV off on average (13% of the gap). That passed our check. Against 9 measured levels in insulators, which are less surely assigned, HSE06 gave a value for 7, and was 0.54 eV off on average (8% of the insulator's calculated gap), mostly too low. That missed our marks, but beat predicting no change between like cases. Against 36 measured valence offsets at insulators, HSE06 was 0.73 eV off on average (36% of their size), mostly too low. That missed our marks, but beat predicting no change between like cases. HSE06's isotropic hyperfine couplings were a median of 22% from 9 measured ones. That missed our marks, but beat predicting no change between like cases. For amorphous Al₂O₃ on monolayer MoS₂, the HSE06 barrier for holes from MoS₂ into amorphous Al₂O₃, as a mean over its interfaces, is 2.48 eV (75%) under one laboratory's measurement, which was probably on sapphire. On amorphous Al₂O₃ on monolayer MoS₂: The disorder of so small a cell leaves a built-in field of about 0.4 V/nm in the film, in HSE06, which shifts its levels with depth."], "members": [{"member": "2 F", "note": "With the passivant: In HSE06's charge 0, −1 and −2 the stack has rebonded well beyond the defect, and an atom over 5 Å away has moved by over 1 Å. Its energy and levels include that rearrangement. With the passivant: In HSE06 the far atoms' potential fits the model of charge −2 poorly, so its correction is less sure."}, {"member": "2 H", "HSE06": 2.67, "HISS": 2.81, "TASK": 2.58}, {"member": "Cl", "HSE06": 2.07, "HISS": 1.92, "TASK": 1.83, "r²SCAN": 1.81}, {"member": "F", "HSE06": 1.98, "HISS": 2.08, "TASK": 2.08, "r²SCAN": 1.72}, {"member": "H", "note": "In HSE06's charge +1 the passivant has left the vacancy's neighbours, and bonds only to O127. That charge's energies and levels are those of the open vacancy with the passivant beside it. In HSE06's charge 0 the passivant has left the vacancy's neighbours, and bonds only to O127. That charge's energies and levels are those of the open vacancy with the passivant beside it. With the passivant: In charge +1 the atoms ended in different forms in HSE06 and r²SCAN, so part of their difference is one of structure.", "HSE06": 1.63, "HISS": 1.75, "TASK": 1.44, "r²SCAN": 1.29}, {"member": "N", "HSE06": 0.87, "HISS": 0.86, "TASK": 0.8, "r²SCAN": 0.65}]}, {"quantity": "the level −1/−2 with the passivant, in eV over the valence edge of monolayer MoS₂", "methods_and_checks": ["Plane-wave PAW DFT, with waves that fade out about a cutoff of 510 eV and end at 561, the one k-point (¼, ¼, ¼) and 0.01 eV of Gaussian smearing. The meta-GGA r²SCAN and the screened hybrid HSE06 each relaxed all the atoms, at a fixed lattice. In this stack r²SCAN has rVV10 and HSE06 has D3(BJ), and the others have no dispersion. In the model that corrects for periodic images, the sheet has its bulk crystal's permittivities over one layer's spacing, and a further 0.6 Å of vacuum, with smoothed edges, parts it from the insulator on each side. That width was fitted to the far atoms' potentials in 58 charged states of such stacks with glasses, and in five with h-BN. The learned potential PET-MAD proposed the forms. Each defect is in its lowest held charge, and a group such as OH is whole unless a note says otherwise. A layer's band edges are calculated apart, in the same functional on a k-mesh, and lined up by the potential at its inner atoms. They are the bulk material's, and lack a thin layer's confinement, though a monolayer's are those of the lone sheet. A crystal's have r²SCAN's shift from spin–orbit coupling, which nothing else has, and a glass's lie in the tails of its bands. Against 10 measured activation energies of H₂'s reaction with dangling bonds and of the H's loss, with zero-point terms, HSE06 was 0.35 eV off on average (16% of their size). That missed our marks, but beat predicting no change between like cases. The others' mean misses were: HISS 0.36 eV (17%), r²SCAN 0.39 eV (18%). At the Si and Ge of a channel, its barriers counted from H₂ in the gas were on average 0.33 eV too low (21%), and its energies to free an H atom 0.48 eV too high (18%). Some of the measured barriers count from H₂ dissolved in the oxide, which could move that first error by 0.1 eV (6%) either way. Those are all in Si, SiGe, SiC or SiO₂, and no other material's, passivant's or step's energy was checked. r²SCAN's anharmonic X–H stretches were on average 2.6% from 12 measured ones, some of them on free surfaces. That failed our check, as it did no better between like cases than predicting no change. Against 10 measured levels of dangling bonds at Si and SiC under SiO₂, HSE06 was 0.58 eV off on average (28% of the gap). That failed our check, as it did no better between like cases than predicting no change. On Si its +1/0 levels were on average 0.31 eV too low (28%), and its 0/−1 levels 0.13 eV too high (12%). On SiC those of a C adatom over a second-layer C, which may not be the measured centre, were 2.01 eV too high (62%). Against 46 measured levels of main-group defects in bulk crystals, placed in the middle of such stacks' channels, HSE06 gave a value for 43, and was 0.13 eV off on average (7% of the gap). That missed our marks, but beat predicting no change between like cases. Against 24 measured levels of transition metals placed likewise, HSE06 was 0.18 eV off on average (13% of the gap). That passed our check. Against 9 measured levels in insulators, which are less surely assigned, HSE06 gave a value for 7, and was 0.54 eV off on average (8% of the insulator's calculated gap), mostly too low. That missed our marks, but beat predicting no change between like cases. Against 36 measured valence offsets at insulators, HSE06 was 0.73 eV off on average (36% of their size), mostly too low. That missed our marks, but beat predicting no change between like cases. HSE06's isotropic hyperfine couplings were a median of 22% from 9 measured ones. That missed our marks, but beat predicting no change between like cases. For amorphous Al₂O₃ on monolayer MoS₂, the HSE06 barrier for holes from MoS₂ into amorphous Al₂O₃, as a mean over its interfaces, is 2.48 eV (75%) under one laboratory's measurement, which was probably on sapphire. On amorphous Al₂O₃ on monolayer MoS₂: The disorder of so small a cell leaves a built-in field of about 0.4 V/nm in the film, in HSE06, which shifts its levels with depth."], "members": [{"member": "2 F", "note": "With the passivant: In HSE06's charge 0, −1 and −2 the stack has rebonded well beyond the defect, and an atom over 5 Å away has moved by over 1 Å. Its energy and levels include that rearrangement. With the passivant: In HSE06 the far atoms' potential fits the model of charge −2 poorly, so its correction is less sure.", "HSE06": 2.07, "HISS": 2.17, "TASK": 2.11, "r²SCAN": 1.78}, {"member": "Cl", "HSE06": 2.46, "HISS": 2.41, "TASK": 2.18, "r²SCAN": 2.06}, {"member": "H", "note": "In HSE06's charge +1 the passivant has left the vacancy's neighbours, and bonds only to O127. That charge's energies and levels are those of the open vacancy with the passivant beside it. In HSE06's charge 0 the passivant has left the vacancy's neighbours, and bonds only to O127. That charge's energies and levels are those of the open vacancy with the passivant beside it. With the passivant: In charge +1 the atoms ended in different forms in HSE06 and r²SCAN, so part of their difference is one of structure.", "HSE06": 2.43, "HISS": 2.54, "TASK": 2.33, "r²SCAN": 2.08}], "agreement": {"margin": 0.05, "HISS against HSE06": {"on_each_member's_sign": {"agree": 3, "disagree": 0}, "on_each_pair's_order": {"agree": 2, "disagree": 0, "too_close_to_tell": 1}, "mean_difference": 0.0533, "mean_absolute_difference_as_percent_of_the_mean_size": 3.7, "mean_absolute_difference_in_changes_between_members_as_percent_of_their_mean_size": 41.0}, "TASK against HSE06": {"on_each_member's_sign": {"agree": 3, "disagree": 0}, "on_each_pair's_order": {"agree": 2, "disagree": 0, "too_close_to_tell": 1}, "mean_difference": -0.113, "mean_absolute_difference_as_percent_of_the_mean_size": 6.0, "mean_absolute_difference_in_changes_between_members_as_percent_of_their_mean_size": 82.1}, "r²SCAN against HSE06": {"on_each_member's_sign": {"agree": 3, "disagree": 0}, "on_each_pair's_order": {"agree": 2, "disagree": 0, "too_close_to_tell": 1}, "mean_difference": -0.347, "mean_absolute_difference_as_percent_of_the_mean_size": 14.9, "mean_absolute_difference_in_changes_between_members_as_percent_of_their_mean_size": 28.2}}}, {"quantity": "the level +2/+1 with the passivant, in eV over the valence edge of monolayer MoS₂", "methods_and_checks": ["Plane-wave PAW DFT, with waves that fade out about a cutoff of 510 eV and end at 561, the one k-point (¼, ¼, ¼) and 0.01 eV of Gaussian smearing. The meta-GGA r²SCAN and the screened hybrid HSE06 each relaxed all the atoms, at a fixed lattice. In this stack r²SCAN has rVV10 and HSE06 has D3(BJ), and the others have no dispersion. In the model that corrects for periodic images, the sheet has its bulk crystal's permittivities over one layer's spacing, and a further 0.6 Å of vacuum, with smoothed edges, parts it from the insulator on each side. That width was fitted to the far atoms' potentials in 58 charged states of such stacks with glasses, and in five with h-BN. The learned potential PET-MAD proposed the forms. Each defect is in its lowest held charge, and a group such as OH is whole unless a note says otherwise. A layer's band edges are calculated apart, in the same functional on a k-mesh, and lined up by the potential at its inner atoms. They are the bulk material's, and lack a thin layer's confinement, though a monolayer's are those of the lone sheet. A crystal's have r²SCAN's shift from spin–orbit coupling, which nothing else has, and a glass's lie in the tails of its bands. Against 10 measured activation energies of H₂'s reaction with dangling bonds and of the H's loss, with zero-point terms, HSE06 was 0.35 eV off on average (16% of their size). That missed our marks, but beat predicting no change between like cases. The others' mean misses were: HISS 0.36 eV (17%), r²SCAN 0.39 eV (18%). At the Si and Ge of a channel, its barriers counted from H₂ in the gas were on average 0.33 eV too low (21%), and its energies to free an H atom 0.48 eV too high (18%). Some of the measured barriers count from H₂ dissolved in the oxide, which could move that first error by 0.1 eV (6%) either way. Those are all in Si, SiGe, SiC or SiO₂, and no other material's, passivant's or step's energy was checked. r²SCAN's anharmonic X–H stretches were on average 2.6% from 12 measured ones, some of them on free surfaces. That failed our check, as it did no better between like cases than predicting no change. Against 10 measured levels of dangling bonds at Si and SiC under SiO₂, HSE06 was 0.58 eV off on average (28% of the gap). That failed our check, as it did no better between like cases than predicting no change. On Si its +1/0 levels were on average 0.31 eV too low (28%), and its 0/−1 levels 0.13 eV too high (12%). On SiC those of a C adatom over a second-layer C, which may not be the measured centre, were 2.01 eV too high (62%). Against 46 measured levels of main-group defects in bulk crystals, placed in the middle of such stacks' channels, HSE06 gave a value for 43, and was 0.13 eV off on average (7% of the gap). That missed our marks, but beat predicting no change between like cases. Against 24 measured levels of transition metals placed likewise, HSE06 was 0.18 eV off on average (13% of the gap). That passed our check. Against 9 measured levels in insulators, which are less surely assigned, HSE06 gave a value for 7, and was 0.54 eV off on average (8% of the insulator's calculated gap), mostly too low. That missed our marks, but beat predicting no change between like cases. Against 36 measured valence offsets at insulators, HSE06 was 0.73 eV off on average (36% of their size), mostly too low. That missed our marks, but beat predicting no change between like cases. HSE06's isotropic hyperfine couplings were a median of 22% from 9 measured ones. That missed our marks, but beat predicting no change between like cases. For amorphous Al₂O₃ on monolayer MoS₂, the HSE06 barrier for holes from MoS₂ into amorphous Al₂O₃, as a mean over its interfaces, is 2.48 eV (75%) under one laboratory's measurement, which was probably on sapphire. On amorphous Al₂O₃ on monolayer MoS₂: The disorder of so small a cell leaves a built-in field of about 0.4 V/nm in the film, in HSE06, which shifts its levels with depth."], "members": [{"member": "2 H"}, {"member": "NH", "note": "In HSE06's charge +2 the group has come apart, as H212 has left it. In HSE06's charge +1 the group has come apart, as H212 has left it.", "HSE06": 0.16, "HISS": 0.03, "TASK": 0.24, "r²SCAN": 0.06}]}, {"quantity": "the level +1/0 with the passivant, in eV over the valence edge of monolayer MoS₂", "methods_and_checks": ["Plane-wave PAW DFT, with waves that fade out about a cutoff of 510 eV and end at 561, the one k-point (¼, ¼, ¼) and 0.01 eV of Gaussian smearing. The meta-GGA r²SCAN and the screened hybrid HSE06 each relaxed all the atoms, at a fixed lattice. In this stack r²SCAN has rVV10 and HSE06 has D3(BJ), and the others have no dispersion. In the model that corrects for periodic images, the sheet has its bulk crystal's permittivities over one layer's spacing, and a further 0.6 Å of vacuum, with smoothed edges, parts it from the insulator on each side. That width was fitted to the far atoms' potentials in 58 charged states of such stacks with glasses, and in five with h-BN. The learned potential PET-MAD proposed the forms. Each defect is in its lowest held charge, and a group such as OH is whole unless a note says otherwise. A layer's band edges are calculated apart, in the same functional on a k-mesh, and lined up by the potential at its inner atoms. They are the bulk material's, and lack a thin layer's confinement, though a monolayer's are those of the lone sheet. A crystal's have r²SCAN's shift from spin–orbit coupling, which nothing else has, and a glass's lie in the tails of its bands. Against 10 measured activation energies of H₂'s reaction with dangling bonds and of the H's loss, with zero-point terms, HSE06 was 0.35 eV off on average (16% of their size). That missed our marks, but beat predicting no change between like cases. The others' mean misses were: HISS 0.36 eV (17%), r²SCAN 0.39 eV (18%). At the Si and Ge of a channel, its barriers counted from H₂ in the gas were on average 0.33 eV too low (21%), and its energies to free an H atom 0.48 eV too high (18%). Some of the measured barriers count from H₂ dissolved in the oxide, which could move that first error by 0.1 eV (6%) either way. Those are all in Si, SiGe, SiC or SiO₂, and no other material's, passivant's or step's energy was checked. r²SCAN's anharmonic X–H stretches were on average 2.6% from 12 measured ones, some of them on free surfaces. That failed our check, as it did no better between like cases than predicting no change. Against 10 measured levels of dangling bonds at Si and SiC under SiO₂, HSE06 was 0.58 eV off on average (28% of the gap). That failed our check, as it did no better between like cases than predicting no change. On Si its +1/0 levels were on average 0.31 eV too low (28%), and its 0/−1 levels 0.13 eV too high (12%). On SiC those of a C adatom over a second-layer C, which may not be the measured centre, were 2.01 eV too high (62%). Against 46 measured levels of main-group defects in bulk crystals, placed in the middle of such stacks' channels, HSE06 gave a value for 43, and was 0.13 eV off on average (7% of the gap). That missed our marks, but beat predicting no change between like cases. Against 24 measured levels of transition metals placed likewise, HSE06 was 0.18 eV off on average (13% of the gap). That passed our check. Against 9 measured levels in insulators, which are less surely assigned, HSE06 gave a value for 7, and was 0.54 eV off on average (8% of the insulator's calculated gap), mostly too low. That missed our marks, but beat predicting no change between like cases. Against 36 measured valence offsets at insulators, HSE06 was 0.73 eV off on average (36% of their size), mostly too low. That missed our marks, but beat predicting no change between like cases. HSE06's isotropic hyperfine couplings were a median of 22% from 9 measured ones. That missed our marks, but beat predicting no change between like cases. For amorphous Al₂O₃ on monolayer MoS₂, the HSE06 barrier for holes from MoS₂ into amorphous Al₂O₃, as a mean over its interfaces, is 2.48 eV (75%) under one laboratory's measurement, which was probably on sapphire. On amorphous Al₂O₃ on monolayer MoS₂: The disorder of so small a cell leaves a built-in field of about 0.4 V/nm in the film, in HSE06, which shifts its levels with depth."], "members": [{"member": "2 H", "HSE06": 1.12, "HISS": 0.98, "TASK": 1.18, "r²SCAN": 0.96}, {"member": "Cl", "HSE06": 1.53, "HISS": 1.4, "TASK": 1.63, "r²SCAN": 1.35}, {"member": "F", "HISS": 1.1, "r²SCAN": 1.11}, {"member": "H", "note": "In HSE06's charge +1 the passivant has left the vacancy's neighbours, and bonds only to O127. That charge's energies and levels are those of the open vacancy with the passivant beside it. In HSE06's charge 0 the passivant has left the vacancy's neighbours, and bonds only to O127. That charge's energies and levels are those of the open vacancy with the passivant beside it. With the passivant: In charge +1 the atoms ended in different forms in HSE06 and r²SCAN, so part of their difference is one of structure.", "HSE06": 1.23, "HISS": 0.99, "r²SCAN": 1.09}, {"member": "N", "HSE06": 0.23, "HISS": 0.08, "TASK": 0.23, "r²SCAN": 0.12}, {"member": "NH", "note": "In HSE06's charge +2 the group has come apart, as H212 has left it. In HSE06's charge +1 the group has come apart, as H212 has left it.", "HSE06": 0.22, "HISS": 0.26, "TASK": 0.07, "r²SCAN": -0.02}]}]}